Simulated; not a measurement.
{"material": "Re(0001) on MgTiO₃(10−14) (ilmenite structure)", "family": "metal films on oxides and halides", "design": {"metal": "Re(0001)", "substrate": "MgTiO3(10-14)"}, "interface": "Re(0001) on MgTiO₃(10−14) (ilmenite structure)", "metal_structure": "hcp", "model": "A clean film on a clean face, at 0 K. It is strained to a common cell with at least six of its atoms to a layer, and never to a smaller one or a multiple of that, even where the two lattices match, so it usually meets the face at many different sites. The work of adhesion is the work to part them, or twice the metal's surface energy if that is less. The contact angle follows from it by the Young–Dupré equation.", "method": "r²SCAN+rVV10 with PAW at 450 eV, in the DFT code. The learned potential PET-MAD searched for the face's reconstruction and the film's placing, and DFT relaxed the lowest that it found, with the ceramic's lower half held and the film's outer layers rigid. There is no dipole correction. Each material's crystal and surface energy, and an insulator's band edges, were calculated once beforehand, and aren't among this design's timed runs.", "check_against_measurements": {"summary": "The work of adhesion was compared with published wetting, mostly read at second hand (Harding 1970, Ogino 1973, Li 1992, Gladkikh 2015, and others). Nearly all is of liquid drops, whose works were divided by 0.78, the median ratio of the liquids' measured tensions to the calculated surface energies. On 46 pairs, changes were 0.73 J/m² off, against 0.84 for predicting none, but changes of substrate alone were no better than predicting none, and Fe, Co and Ni on silica came out about 1 J/m² too low. So the least change is supported only for a change of metal. A single contact angle, fitted to all pairs, does better, at 0.60. Pairs that reacted in the laboratory were left out, though some are allowed here, such as Ti on MgO. The angle was not scored, and the height and the barrier are unchecked. Three pairs that were found later, on Y₂O₃ and BaTiO₃, were missed by 0.4 to 0.6 J/m², and leave those figures nearly as they are. Only 16 of the listed crystals were compared, so the rest are unchecked, as are films of Sb, Bi and compounds.", "properties": {"work of adhesion": {"bar": "missed, with an error in a change of 0.73 J/m² where at most 0.45 was allowed, and 73% of signs right where 80% were needed", "least_change_taken_as_resolved": "0.8 J/m²"}}, "failed": {"a work of adhesion's change between two substrates": "an error in a change of 0.68 J/m², against a bar of 0.45 and 0.60 for predicting no change"}}, "warnings": ["There is no Hubbard U, and no spin unless the metal is a magnet, so electrons that pass to the oxide's cations are poorly described."], "caution": "Some of these results are doubtful; see the notes after them.", "work_of_adhesion_J_per_m2": 1.42, "work_to_part_J_per_m2": 1.42, "work_to_part_before_sides_relax_J_per_m2": 2.28, "work_to_part_by_PET_MAD_J_per_m2": 1.22, "given_back_as_sides_relax_J_per_m2": {"film": 0.16, "ceramic": 0.69}, "contact_angle_degrees": 124, "metal_surface_energy_J_per_m2": 3.21, "ceramic_surface_energy_mean_of_both_faces_J_per_m2": 1.35, "first_layer_above_highest_ceramic_atom_angstrom": 1.46, "first_layer_to_nearest_ceramic_atom": {"Re–O": {"least_angstrom": 1.97, "mean_angstrom": 2.57, "film_atoms": 11, "film_atoms_near_the_least": 5, "near_means_within_angstrom": 0.35}, "Re–Mg": {"least_angstrom": 2.83, "mean_angstrom": 3.43, "film_atoms": 11, "film_atoms_near_the_least": 3, "near_means_within_angstrom": 0.35}, "Re–Ti": {"least_angstrom": 2.76, "mean_angstrom": 3.47, "film_atoms": 11, "film_atoms_near_the_least": 4, "near_means_within_angstrom": 0.35}}, "in_the_top_angstrom_of_a_cell_of_the_bare_face": "3 O and 1 Ti", "area_angstrom2": 74.9, "film_principal_strains": [0.046, -0.0076], "angle_as_laid_between_film_shortest_in_plane_bond_and_face_shortest_repeat_degrees": 13.8, "k_mesh": [4, 3, 1], "electron_barrier_with_HSE06_edges_eV": 1.11, "ceramic_HSE06_gap_on_its_mesh_eV": 5.34, "barrier_range_over_the_middle_atoms_eV": 0.28, "barrier_definition": "The bulk's HSE06 conduction edge, lined up on the electrostatic potential at the slab's middle atoms, less the slab's r²SCAN+rVV10 Fermi level. The range is the span of those atoms' line-ups. That span is between single sites of a thin, relaxed slab, and isn't the mean's error. In 173 test designs the innermost atoms alone moved the mean by at most about 0.25 eV.", "bulk_HSE06_and_r2SCAN_edges_seconds_on_16_CPUs": 20, "crystals": ["MgTiO₃ is indexed in R-3, with a = 5.043 Å, c = 13.833 Å, as DFT relaxed it. It started from the Crystallography Open Database's entry 9003758, which PET-MAD relaxed first."], "structure_relaxed_by_PET_MAD": {"cell_angstrom": [[-6.145, 4.172, 0.0], [-5.666, -8.345, 0.0], [0.0, 0.0, 29.764]], "elements": ["O", "O", "O", "O", "O", "O", "Mg", "Mg", "Ti", "Ti", "Ti", "Ti", "Mg", "Mg", "O", "O", "O", "O", "O", "O", "O", "O", "O", "O", "O", "O", "Mg", "Mg", "Ti", "Ti", "Ti", "Ti", "Mg", "Mg", "O", "O", "O", "O", "O", "O", "O", "O", "O", "O", "O", "O", "Mg", "Mg", "Ti", "Ti", "Ti", "Ti", "Mg", "Mg", "O", "O", "O", "O", "O", "O", "O", "O", "O", "O", "O", "O", "Mg", "Mg", "Ti", "Ti", "Ti", "Ti", "Mg", "Mg", "O", "O", "O", "O", "O", "O", "Re", "Re", "Re", "Re", "Re", "Re", "Re", "Re", "Re", "Re", "Re", "Re", "Re", "Re", "Re", "Re", "Re", "Re", "Re", "Re", "Re", "Re", "Re", "Re", "Re", "Re", "Re", "Re", "Re", "Re", "Re", "Re", "Re", "Re", "Re", "Re", "Re", "Re", "Re", "Re", "Re", "Re", "Re", "Re"], "positions_angstrom": [[-3.767, -1.721, 5.5], [-6.6, -5.894, 5.5], [-6.463, -0.955, 6.184], [-9.296, -5.127, 6.184], [-1.374, -0.049, 6.15], [-4.207, -4.221, 6.15], [-8.418, -0.275, 6.618], [-11.251, -4.447, 6.618], [-5.261, -2.33, 6.478], [-8.094, -6.502, 6.478], [-2.669, -1.131, 6.797], [-5.502, -5.304, 6.797], [-5.741, 0.718, 7.056], [-8.574, -3.455, 7.056], [-3.748, 0.54, 7.119], [-6.582, -3.632, 7.119], [-7.707, 1.461, 7.176], [-10.54, -2.712, 7.176], [-4.351, -1.933, 8.0], [-7.184, -6.106, 8.0], [-5.585, 2.595, 8.139], [-8.418, -1.578, 8.139], [-2.118, -0.743, 8.873], [-4.951, -4.915, 8.873], [-6.142, 0.107, 8.94], [-8.975, -4.065, 8.94], [-4.131, -0.222, 9.203], [-6.964, -4.394, 9.203], [-7.271, 1.909, 9.178], [-10.104, -2.263, 9.178], [-7.402, -1.072, 9.631], [-4.57, 3.1, 9.631], [-4.343, -3.133, 9.638], [-7.176, -7.305, 9.638], [-8.5, 0.7, 9.895], [-11.334, -3.472, 9.895], [-3.553, 1.576, 9.95], [-6.386, -2.596, 9.95], [-6.227, 2.367, 10.678], [-9.06, -1.806, 10.678], [-4.19, -1.39, 10.856], [-7.022, -5.563, 10.856], [-6.854, -0.62, 11.614], [-9.682, -4.776, 11.6], [-1.908, 0.284, 11.635], [-4.758, -3.892, 11.642], [-8.902, -0.07, 11.883], [-6.057, 4.112, 11.88], [-5.842, -2.136, 11.926], [-8.666, -6.286, 11.906], [-3.184, -0.879, 12.305], [-6.013, -5.066, 12.345], [-6.178, 1.177, 12.277], [-9.096, -2.972, 12.338], [-4.219, 0.835, 12.653], [-7.098, -3.299, 12.667], [-2.163, -2.447, 12.628], [-5.002, -6.604, 12.715], [-4.806, -1.682, 13.449], [-7.654, -5.786, 13.421], [-6.076, 2.953, 13.512], [-8.965, -1.185, 13.654], [-2.659, -0.479, 14.354], [-5.484, -4.628, 14.361], [-6.546, 0.416, 14.249], [-9.509, -3.719, 14.298], [-4.624, 0.09, 14.658], [-7.515, -3.983, 14.59], [-1.476, -1.924, 14.415], [-4.473, -6.218, 14.637], [-7.8, -0.655, 15.03], [-4.978, 3.398, 15.238], [-4.667, -2.955, 15.036], [-2.043, 1.297, 15.011], [-2.652, -3.187, 15.447], [-5.793, -7.262, 15.43], [-3.937, 1.869, 15.362], [-6.913, -2.273, 15.496], [-6.62, 2.652, 15.868], [-9.522, -1.969, 16.319], [-9.159, 3.579, 17.735], [-6.378, 2.78, 17.808], [-9.736, 6.247, 17.543], [-11.269, 1.683, 17.776], [-8.502, 0.953, 17.644], [-11.818, 4.305, 17.76], [-13.256, -0.282, 17.775], [-10.616, -0.889, 17.712], [-13.872, 2.396, 17.509], [-12.556, -2.88, 17.61], [-9.849, -3.665, 17.679], [-10.67, 3.22, 19.84], [-7.949, 2.438, 19.827], [-11.273, 5.876, 19.807], [-12.823, 1.319, 19.837], [-10.014, 0.563, 19.796], [-7.322, -0.228, 19.734], [-14.9, -0.594, 19.795], [-12.137, -1.367, 19.814], [-9.368, -2.082, 19.815], [-8.568, 5.129, 19.728], [-11.476, -3.981, 19.787], [-9.074, 3.585, 22.039], [-6.324, 2.826, 22.039], [-9.72, 6.24, 22.039], [-11.178, 1.688, 22.039], [-8.428, 0.929, 22.039], [-11.824, 4.343, 22.039], [-13.282, -0.208, 22.039], [-10.532, -0.967, 22.039], [-13.928, 2.447, 22.039], [-12.636, -2.864, 22.039], [-9.886, -3.622, 22.039], [-10.692, 3.205, 24.264], [-7.942, 2.447, 24.264], [-11.338, 5.86, 24.264], [-12.796, 1.309, 24.264], [-10.046, 0.55, 24.264], [-7.296, -0.208, 24.264], [-14.9, -0.588, 24.264], [-12.15, -1.346, 24.264], [-9.4, -2.105, 24.264], [-8.588, 5.102, 24.264], [-11.504, -4.002, 24.264]]}, "structure_relaxed_by_DFT": {"cell_angstrom": [[-6.145, 4.172, 0.0], [-5.666, -8.345, 0.0], [0.0, 0.0, 29.764]], "elements": ["O", "O", "O", "O", "O", "O", "Mg", "Mg", "Ti", "Ti", "Ti", "Ti", "Mg", "Mg", "O", "O", "O", "O", "O", "O", "O", "O", "O", "O", "O", "O", "Mg", "Mg", "Ti", "Ti", "Ti", "Ti", "Mg", "Mg", "O", "O", "O", "O", "O", "O", "O", "O", "O", "O", "O", "O", "Mg", "Mg", "Ti", "Ti", "Ti", "Ti", "Mg", "Mg", "O", "O", "O", "O", "O", "O", "O", "O", "O", "O", "O", "O", "Mg", "Mg", "Ti", "Ti", "Ti", "Ti", "Mg", "Mg", "O", "O", "O", "O", "O", "O", "Re", "Re", "Re", "Re", "Re", "Re", "Re", "Re", "Re", "Re", "Re", "Re", "Re", "Re", "Re", "Re", "Re", "Re", "Re", "Re", "Re", "Re", "Re", "Re", "Re", "Re", "Re", "Re", "Re", "Re", "Re", "Re", "Re", "Re", "Re", "Re", "Re", "Re", "Re", "Re", "Re", "Re", "Re", "Re"], "positions_angstrom": [[-3.767, -1.721, 5.5], [-6.6, -5.894, 5.5], [-6.463, -0.955, 6.184], [-9.296, -5.127, 6.184], [-1.374, -0.049, 6.15], [-4.207, -4.221, 6.15], [-8.418, -0.275, 6.618], [-11.251, -4.447, 6.618], [-5.261, -2.33, 6.478], [-8.094, -6.502, 6.478], [-2.669, -1.131, 6.797], [-5.502, -5.304, 6.797], [-5.741, 0.718, 7.056], [-8.574, -3.455, 7.056], [-3.748, 0.54, 7.119], [-6.582, -3.632, 7.119], [-7.707, 1.461, 7.176], [-10.54, -2.712, 7.176], [-4.351, -1.933, 8.0], [-7.184, -6.106, 8.0], [-5.585, 2.595, 8.139], [-8.418, -1.578, 8.139], [-2.118, -0.743, 8.873], [-4.951, -4.915, 8.873], [-6.142, 0.107, 8.94], [-8.975, -4.065, 8.94], [-4.131, -0.222, 9.203], [-6.964, -4.394, 9.203], [-7.271, 1.909, 9.178], [-10.104, -2.263, 9.178], [-7.402, -1.072, 9.631], [-4.57, 3.1, 9.631], [-4.343, -3.133, 9.638], [-7.176, -7.305, 9.638], [-8.5, 0.7, 9.895], [-11.334, -3.472, 9.895], [-3.553, 1.576, 9.95], [-6.386, -2.596, 9.95], [-6.227, 2.367, 10.678], [-9.06, -1.806, 10.678], [-4.19, -1.39, 10.856], [-7.022, -5.563, 10.856], [-6.854, -0.612, 11.59], [-9.683, -4.773, 11.58], [-1.907, 0.28, 11.612], [-4.759, -3.895, 11.613], [-8.909, -0.066, 11.893], [-6.064, 4.102, 11.908], [-5.842, -2.138, 11.93], [-8.659, -6.283, 11.915], [-3.164, -0.891, 12.31], [-5.991, -5.075, 12.357], [-6.186, 1.179, 12.293], [-9.1, -2.969, 12.348], [-4.22, 0.837, 12.63], [-7.1, -3.294, 12.648], [-2.154, -2.449, 12.611], [-5.009, -6.618, 12.681], [-4.804, -1.685, 13.425], [-7.66, -5.79, 13.414], [-6.061, 2.913, 13.502], [-8.969, -1.2, 13.59], [-2.653, -0.481, 14.328], [-5.477, -4.614, 14.32], [-6.56, 0.393, 14.259], [-9.502, -3.719, 14.29], [-4.622, 0.106, 14.594], [-7.51, -3.969, 14.578], [-1.486, -1.953, 14.452], [-4.467, -6.224, 14.645], [-7.844, -0.685, 14.993], [-4.958, 3.374, 15.203], [-4.697, -2.937, 15.039], [-2.041, 1.293, 15.013], [-2.673, -3.197, 15.408], [-5.786, -7.257, 15.382], [-3.948, 1.848, 15.346], [-6.916, -2.261, 15.466], [-6.601, 2.674, 15.852], [-9.502, -1.865, 16.241], [-9.12, 3.585, 17.76], [-6.394, 2.784, 17.803], [-9.75, 6.242, 17.563], [-11.246, 1.692, 17.807], [-8.476, 0.964, 17.692], [-11.809, 4.338, 17.77], [-13.241, -0.262, 17.77], [-10.591, -0.878, 17.718], [-13.85, 2.397, 17.526], [-12.53, -2.886, 17.646], [-9.834, -3.638, 17.712], [-10.649, 3.231, 19.831], [-7.929, 2.446, 19.847], [-11.281, 5.876, 19.799], [-12.821, 1.335, 19.817], [-10.009, 0.567, 19.804], [-7.309, -0.213, 19.747], [-14.896, -0.598, 19.774], [-12.141, -1.348, 19.8], [-9.374, -2.079, 19.768], [-8.538, 5.132, 19.734], [-11.465, -3.979, 19.796], [-9.099, 3.585, 22.054], [-6.35, 2.827, 22.054], [-9.745, 6.24, 22.054], [-11.203, 1.689, 22.054], [-8.453, 0.93, 22.054], [-11.849, 4.344, 22.054], [-13.307, -0.208, 22.054], [-10.557, -0.966, 22.054], [-13.953, 2.447, 22.054], [-12.661, -2.863, 22.054], [-9.912, -3.622, 22.054], [-10.717, 3.206, 24.28], [-7.967, 2.447, 24.28], [-11.363, 5.861, 24.28], [-12.821, 1.309, 24.28], [-10.071, 0.551, 24.28], [-7.322, -0.208, 24.28], [-14.925, -0.587, 24.28], [-12.175, -1.346, 24.28], [-9.425, -2.104, 24.28], [-8.613, 5.102, 24.28], [-11.529, -4.001, 24.28]]}, "notes_on_the_results": {"warnings": ["The ceramic's top, from which the height is taken, is at its highest O, and 0.21 Å above the bare face's. Of the atoms in its outer 1 Å, 2 of 6 O have risen by 0.12 to 0.21 Å, 1 of 2 Ti has risen by 0.15 Å, 1 of 1 Mg has risen by 0.13 Å and 1 of 6 O has sunk by 0.18 Å. The rest have kept their heights within 0.1 Å."]}, "run_times": ["search of a film's placings with PET-MAD (124 atoms): 129 s on 16 vCPUs (AMD EPYC).", "r²SCAN+rVV10 relaxation of a slab, 5 runs (44 to 124 atoms): 42 to 518 s each on 16 vCPUs (AMD EPYC, Intel Xeon).", "r²SCAN+rVV10 levels of a slab (124 atoms): 89 s on 16 vCPUs (AMD EPYC)."]}